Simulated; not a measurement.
{"formula": "Fe3C", "space_group": "Pnma", "property": "a calculation that gave no result", "of": "relaxed structure and ground state", "method": {"name": "r²SCAN-L", "program": "VASP 6.6.1", "in_general": "The crystal is relaxed with density functional theory in VASP, a plane-wave PAW code, using r²SCAN-L, a meta-GGA functional that takes the density's Laplacian in place of the orbitals' kinetic energy, with spin. DFT starts from a learned potential's guess (PET-MAD or PET-OMat) where that lies near the starting structure, and from the starting structure too where the guess goes far. A few collinear magnetic orders are tried wherever a moment survives, and the relaxation keeps the starting symmetry unless such an order lowers it. All this is at 0 K, for perfectly ordered crystals, without zero-point energy, spin–orbit coupling, a Hubbard U or long-range dispersion forces. VASP gives the energies, forces and stresses, and our own optimiser moves the atoms and the cell, with the stress corrected for the finite cutoff. With moments it converges badly in VASP at these settings. In our tests on 16 small magnets a tenth of its runs failed, and only four crystals had a result after four or more hours on 16 CPUs. Four elements that it doesn't take here converged in it to energies that seem too low by over 0.1 eV per atom, and a compound could do the same."}, "notes": ["Its times may leave out other runs that it had begun."], "structure": {"relaxed_in": null, "starting_structure": "a measured one from the Crystallography Open Database", "before_relaxation": {"space_group": "Pnma", "cell": {"a": 5.092, "b": 6.741, "c": 4.527}, "sites": [["Fe", "4c", 0.0388, 0.25, 0.1578], ["Fe", "8d", 0.1834, 0.0689, 0.6656], ["C", "4c", 0.3764, 0.25, 0.9426]]}}, "notes_on_the_results": {"notes": ["The electrons settled in another state when the bands were calculated."]}, "run_times": {"this_calculation": ["VASP, r²SCAN-L single point, 2 runs (16 atoms, light settings): 9.3 min (160 k-points) and 14 min (36 k-points, spin-polarised) on 4 vCPUs.", "VASP, r²SCAN-L single point, 19 runs (spin-polarised): from 10 min (16 atoms, 160 k-points, light settings) to 5.5 h (16 atoms, 320 k-points) on 16 vCPUs, summing to 15 h.", "The learned potential PET-OMat, finite-difference Hessian to precondition DFT's relaxation, 6 runs (16 atoms): 7 to 10 s each on 4 vCPUs (Intel Xeon), summing to 52 s.", "VASP, r²SCAN-L relaxation, 3 runs (16 atoms, 144 k-points, spin-polarised): from 1.9 h (9 steps) to 4.7 h (11 steps) on 16 vCPUs, summing to 9.1 h.", "VASP, r²SCAN-L relaxation, 2 runs (16 atoms, 320 k-points, spin-polarised): 1.7 h (9 steps) and 2.0 h (5 steps) on 32 vCPUs.", "VASP, r²SCAN-L relaxation, with its SCF unconverged (16 atoms, 288 k-points, spin-polarised): 3.8 h on 32 vCPUs (AMD EPYC).", "VASP, check of an input that wasn't run, unfinished: 2 s on 32 vCPUs (AMD EPYC).", "VASP, r²SCAN-L relaxation, unfinished (16 atoms, 288 k-points, spin-polarised): 10 h on 32 vCPUs (AMD EPYC).", "VASP, r²SCAN-L single point with band energies, 3 runs (16 atoms, 320 k-points, bands at 165 k-points, spin-polarised): 29 to 46 min each on 32 vCPUs (AMD EPYC), summing to 1.8 h.", "Together these used 1009 vCPU-hours."]}}